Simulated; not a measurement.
{"material": "amorphous B₃₈Al₃₂Si₃₀ oxide", "family": "silicate glasses and oxynitrides", "design": {"base": "Al", "second": "Si", "second_percent": 30, "third": "B", "third_percent": 38, "fourth": null, "fourth_percent": 0, "nitrogen": 0}, "nominal_atomic_percent": {"Al": 12.08, "B": 14.34, "O": 62.26, "Si": 11.32}, "method": "The learned potential PET-MAD-S 1.6 cooled 6 melts of about 98 atoms (starting temperature 3800 to 4400 K) at 100 to 120 K/ps, with its pressure corrected to DFT's, to 45% of their starting temperature, and then to 300 K in a few ps. r²SCAN+rVV10 then relaxed each glass's atoms and volume at 0 K. Springs kept the hot anions from pairing. So fast a quench leaves more disorder than a real glass has, and the composition may really crystallise or unmix. VASP then calculated the cells in r²SCAN+rVV10 at one k-point, without spin. A cell counts as relaxed if no force is over 0.15 eV/Å. A learned potential proposes how the ions follow a strain or a field, and directions in which it slides are pinned. That can leave one cell's modulus a fifth too high. The moduli are Voigt's averages, an upper bound. Neighbours are counted within 1.32 times the cation's usual distance to its three nearest anions, and their means are over the cations. The mean bond length averages each kind of bond's median. The formation energy is from the elements' crystals and molecules, whose runs had their own cutoff and k-meshes, with no correction. The electrons' responses are plain r²SCAN's. The spectrum is of independent electrons on a finer mesh, with the empty bands raised by HSE06's shift. Tauc's line is fitted where α is 30,000 to 200,000 per cm, and no gap is given where it ends well below the cells' lowest transitions. The index is at 633 nm, from ε∞ in a finite field, with that spectrum's dispersion.", "check_against_measurements": {"summary": "Against measurements on dense films and bulk glasses of oxides and oxynitrides, this method's mean error, and its root-mean-square error in a change, were: density 1% low and 5% (45 cases); Young's modulus 18% low and 21% (29 cases); index 1% high and 3% (34 cases); dielectric constant κ 3% low and 37% (76 cases); Tauc gap 13% low and 23% (31 cases, and 1 with no value). Over amorphous materials of all sorts, they were 1% high and 2% for 50 bond lengths, and 1% high and 13% for 53 coordination numbers. No formation energy or thermal conductivity was compared.", "properties": {"density": {"bar": "met", "least_change_taken_as_resolved": "12%"}, "Young's modulus": {"bar": "missed, with an error in a change of 21% (23% among films), against a bar of 11% and 64% for predicting no change", "least_change_taken_as_resolved": "26%"}, "refractive index": {"bar": "missed, with an error in a change of 4.1% among films, against a bar of 3.5% and 19% for predicting no change", "least_change_taken_as_resolved": "7%"}, "dielectric constant κ": {"bar": "missed, with an error in a change of 37% (45% among films), against a bar of 15% and 90% for predicting no change", "least_change_taken_as_resolved": "57%"}, "Tauc gap": {"bar": "missed, with an error in a change of 23%, against a bar of 9% and 39% for predicting no change", "least_change_taken_as_resolved": "26%"}, "mean bond length": {"bar": "missed, with an error in a change of 2.7% among films, against a bar of 2% and 22% for predicting no change", "least_change_taken_as_resolved": "4%"}, "mean coordination number": {"bar": "missed, with an error in a change of 13% (15% among films), against a bar of 10% and 69% for predicting no change", "least_change_taken_as_resolved": "17%"}}}, "density_g_per_cm3": {"mean": 2.237, "standard_error": 0.044, "cells": 6}, "youngs_modulus_gpa": {"mean": 56.04, "standard_error": 3.949, "cells": 6}, "refractive_index": {"mean": 1.496, "standard_error": 0.013, "cells": 4}, "static_dielectric_constant": {"mean": 4.409, "standard_error": 0.197, "cells": 4}, "tauc_gap_ev": {"mean": 7.093, "standard_error": 0.084, "cells": 4}, "mean_coordination": {"mean": 3.709, "standard_error": 0.033, "cells": 6}, "mean_bond_length_angstrom": {"mean": 1.606, "standard_error": 0.006, "cells": 6}, "formation_energy_ev_per_atom": {"mean": -2.845, "standard_error": 0.009, "cells": 6}, "reuss_lower_bound_on_youngs_modulus_gpa": 49.076, "neighbours": {"Al": {"O": {"number": 4.31, "median_distance_angstrom": 1.792}}, "B": {"O": {"number": 2.976, "median_distance_angstrom": 1.367}}, "O": {"Al": {"number": 0.832, "median_distance_angstrom": 1.792}, "B": {"number": 0.688, "median_distance_angstrom": 1.367}, "Si": {"number": 0.728, "median_distance_angstrom": 1.619}}, "Si": {"O": {"number": 4.0, "median_distance_angstrom": 1.619}}}, "spectrum": {"note": "Near and below the gap it includes the defect states that so fast a quench leaves.", "photon_energy_ev": [6.1, 6.6, 7.1, 7.6, 8.1, 8.6, 9.1, 9.6, 10.1], "epsilon_2": [0.001, 0.01, 0.039, 0.097, 0.2, 0.404, 0.696, 1.062, 1.45]}, "notes_on_the_results": {"remarks": ["HSE06's highest filled and lowest empty levels at Γ, which may be a defect's, lie 6.13, 6.25, 6.15, 6.30 eV apart in the cells. It puts the six levels on each side of the gap 1.14 eV further apart, on average, than r²SCAN does.", "Tauc's line is fitted to the cells' mean r²SCAN spectrum of independent electrons, raised by that much, where α is 30,000 to 200,000 cm⁻¹. α first reaches 10,000 cm⁻¹ at 7.25 eV and 100,000 cm⁻¹ at 8.65 eV.", "The cells' own indices are 1.474, 1.533, 1.489, 1.486, and those cells' mean density is 2.211 g/cm³."]}, "run_times": ["melt and quench on the learned potential PET-MAD-S 1.6 (with VASP's single points, to correct its pressure), 6 runs (98 to 101 atoms): 7,372 to 8,475 s each on 4 vCPUs (AMD EPYC).", "r²SCAN+rVV10 relaxation in VASP, 6 runs (98 to 101 atoms): 328 to 678 s each on 16 vCPUs (AMD EPYC).", "r²SCAN response to a field in VASP, 4 runs (98 atoms): 996 to 1,457 s each on 16 vCPUs (AMD EPYC).", "r²SCAN response to a field in VASP (again, by damped steps, as the Born charges had missed their sum rule), 3 runs (98 atoms): 1,335 to 1,752 s each on 16 vCPUs (AMD EPYC).", "r²SCAN+rVV10 force constants in VASP, 4 runs (98 atoms): 463 to 591 s each on 16 vCPUs (AMD EPYC).", "r²SCAN+rVV10 elastic constants in VASP, 6 runs (98 to 101 atoms): 718 to 1,307 s each on 16 vCPUs (AMD EPYC, Intel Xeon).", "HSE06 levels in VASP, 4 runs (98 atoms): 105 to 244 s each on 16 vCPUs (AMD EPYC, Intel Xeon).", "r²SCAN optical spectrum in VASP, 4 runs (98 atoms): 514 to 914 s each on 16 vCPUs (AMD EPYC)."]}